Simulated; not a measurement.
{"formula": "LaGeS3", "space_group": "P2_1/c", "property": "refractive index and optical absorption", "method": {"name": "r²SCAN by independent particles, moved to HSE06's gap, without excitons, local fields, phonons or spin–orbit coupling", "program": "dft", "known_error": "In our tests on 54 crystals with direct gaps over 1.2 eV, it missed the refractive index measured below the gap by 3% on average, while Abbe numbers were about a quarter too high, and absorption near the edge was often only half the measured."}, "notes": ["r²SCAN misplaces the f levels of La, so the transitions from or to them are unreliable.", "The onsets share the error of HSE06's gap. In our tests on 150 semiconductors to which it gave 1 to 4 eV, HSE06 missed the measured gap by 0.3 eV on average, and was up to about 1 eV too narrow in ionic ones.", "The remaining notes are on the crystal's structure and ground state.", "The gap in r²SCAN is typically 20 to 30% too narrow, by our tests."], "structure": {"cell": {"a": 6.782, "b": 7.669, "c": 11.247, "beta": 124.44}, "sites": [["La", "4e", 0.2139, 0.1254, 0.2528], ["Ge", "4e", 0.1502, 0.604, 0.0711], ["S", "4e", 0.0697, 0.1801, 0.9298], ["S", "4e", 0.2921, 0.6878, 0.9452], ["S", "4e", 0.4193, 0.0198, 0.777]], "relaxed_in": "r²SCAN", "starting_structure": "a calculated one from the Alexandria database"}, "values": {"refractive_index_at_long_wavelengths": 2.49, "electronic_permittivity": 6.21, "refractive_index_at_589_nm": 2.64, "refractive_index_at_589_nm_by_polarisation": {"at 22° from c": 2.62, "along b": 2.64, "at 57° from a": 2.65}, "birefringence_at_long_wavelengths": 0.011, "birefringence_at_589_nm": 0.027, "abbe_number": 13, "onset_of_direct_absorption_at_1_per_μm_eV": 3.21, "onset_above_band_gap_eV": 0.31, "onset_of_direct_absorption_at_10_per_μm_eV": 3.52, "direct_absorption_at_589_nm_per_μm": 0, "efficiency_of_an_ideal_solar_cell_0.5_μm_thick_by_direct_absorption_percent": 2.5}, "ground_state": {"method": "r²SCAN", "program": "dft", "energy_above_hull_meV_per_atom": 21, "magnetic_order": "none"}, "notes_on_the_results": {"notes": ["Every transition is moved up by 0.71 eV, which makes the least direct gap 3.13 eV, as in HSE06. The band gap in HSE06 is 2.90 eV, and without phonons nothing is absorbed between the two.", "The transition across r²SCAN's least direct gap, at Γ, is weak: its Kane energy 2|p|²/m is 0.21 eV, as a mean over polarisations. The first transition at that point whose mean Kane energy is 1 eV or more lies 1.01 eV higher.", "Some polarisation reaches 1 per μm at 3.15 eV, and at 3.38 eV all of them do, a spread of 0.23 eV. The first polarisation lies along b and the last at 15° from c, 90° apart.", "Up to 10 eV, the mean ε₂, smoothed, has a peak of 11 at 6.5 eV.", "Sunlight (AM1.5G) offers 2.5 mA/cm² above the band gap of 2.90 eV, of which a film 500 nm thick on a mirror, with no reflection at its front, absorbs 1.0 by direct transitions. With only the radiative loss of a perfect absorber with that gap, a film's efficiency would be 2.5%."]}, "run_times": {"this_property": ["HSE06 single point with band energies (20 atoms, 24 k-points, bands at 4 k-points): 28 s on 32 vCPUs (AMD EPYC).", "r²SCAN single point with independent-particle optics, 2 runs (20 atoms, 36 k-points): 31 s (1 k-point for the optics, 83 empty bands) and 16 min (137 empty bands) on 4 vCPUs (AMD EPYC).", "Together these used 79 vCPU-minutes."]}}